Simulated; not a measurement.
{"formula": "HoAsO4", "space_group": "I4_1/amd", "property": "point defect", "of": {"defect": "Ho on As's site"}, "method": {"name": "r²SCAN supercell at one k-point, searched from several starting structures in PBEsol, corrected for its size, and set against HSE06's band edges, with the 4f electrons of Ho held in the core, as many as Ho³⁺ has", "program": "VASP 6.6.1, with our DFT code for the band edges and the permittivity, and pydefect 0.10.1 for the correction", "known_error": "This sort of defect wasn't checked systematically, but donors' levels deeper than 0.1 eV were 0.4 eV from measured ones on average, and anion vacancies' 0.6 eV; any level at which the 4f shell of Ho gains or loses an electron is missing, and so is any charge that needs one; formation energies were 0.5 eV off for Schottky and Frenkel pairs, nearly all in halides, and a like calculation of neutral oxygen vacancies was 0.8 eV off."}, "notes": ["Charges from +4 to −2 were calculated, in a supercell of 72 atoms whose images lie 9.9 Å apart. There, at one mean-value k-point, away from Γ, VASP relaxed 29 defect structures with PBEsol, and then, with r²SCAN, the best at each charge that the defect held. A relaxation stops, often at its first step in the second functional, once it is predicted to gain under 4 meV more in the first or 8 meV in the second, and that gain is counted. One that runs out of steps may have up to 50 meV left. The size correction (after Kumagai and Oba) uses a static permittivity of 8.8 to 10.1 by axis.", "This Ho has no valence electron left to give once the defect's charge is −2, so at +2 and +4 the further holes are on the host's atoms. Only the nearest neighbours are listed, so longer bonds may be left out.", "The remaining notes are on the crystal's structure and ground state.", "Ho is calculated as trivalent, with its 4f electrons held in the core, so their moment and levels are left out. Its PAW file is pslibrary's, regenerated with an added f projector that was set by agreement with VASP.", "The gap in r²SCAN is usually too narrow, but the 4f levels that are left out, above all Pr's and Tb's, can really lie inside a wide gap, and make the real one narrower still."], "caution": "Some of these results are doubtful; see the notes after them.", "values": {"stable_charges": null, "transition_levels": null, "formation_energy_with_fermi_level_at_valence_band_top_eV": null, "formation_energy_with_fermi_level_in_mid_gap_eV": null}, "structure": {"origin_choice": 2, "cell": {"a": 7.027, "c": 6.264}, "sites": [["Ho", "4a", 0, 0.75, 0.125], ["As", "4b", 0, 0.25, 0.375], ["O", "16h", 0, 0.068, 0.1995]], "relaxed_in": "r²SCAN", "starting_structure": "a calculated one from the Materials Project"}, "ground_state": {"method": "r²SCAN", "program": "our DFT code", "energy_above_hull_meV_per_atom": 0, "magnetic_order_without_4f_moments": "none"}, "notes_on_the_results": {"notes": ["The band edges are HSE06's, by our DFT code, 6.1 eV apart. Aligned by the mean electrostatic potential, HSE06's valence-band top lies 0.82 eV below r²SCAN's, and its conduction-band bottom 0.44 eV above r²SCAN's, whose gap is 4.81 eV with the supercell's settings. The 4f electrons of Ho are held in the core, so any band edge, level or trapping that they would bring is left out. Unless it is said below, a deep level stays put while those edges move, so its depth changes by that edge's shift.", "The defect's levels aren't settled, since at a charge of +2 a run didn't finish or didn't settle.", "The study goes on without counting those runs of the defect, so none of the numbers below is settled. As the Fermi level rises through the gap, the defect's charge goes from +4 to +3, then +2, then +1, then −1, then −2. (+4/+3) lies 0.51 eV above the valence-band top and 5.57 eV below the conduction-band bottom. (+3/+2) lies 0.97 eV above the valence-band top and 5.10 eV below the conduction-band bottom. (+2/+1) lies 1.52 eV above the valence-band top and 4.55 eV below the conduction-band bottom. (+1/−1) isn't settled: it comes out 2.18 eV above the valence-band top and 3.89 eV below the conduction-band bottom, but would move towards the trapped hole's level by as much as that one is too deep, divided by its change of charge. The crossing (+1/−2) doesn't depend on that, and lies 2.38 eV above the valence-band top. (−1/−2) lies 2.78 eV above the valence-band top and 3.29 eV below the conduction-band bottom: its hole traps itself on and around one O (one with 3 Ho neighbours). That comes from the closed shell's own orbital, counted from the band edge, which avoids the self-interaction that spreads such a carrier. This level moves with that edge, so HSE06's shift is no part of its depth.", "At a charge of −2, it has 4 O at 2.03 Å, where As had 4 O at 1.69 Å. At a charge of +1, with one unpaired electron and 86% of the atoms' spin on two O, it has 7 O at 2.03 to 2.45 Å, where As had 4 O at 1.69 Å, and lies 1.4 Å off the site, and one O atom has moved 1.6 Å off its site, and two O have formed a bond of 1.36 Å. At a charge of +2, it has 6 O at 1.98 to 2.41 Å, where As had 4 O at 1.69 Å (of which 1 O is now 2.45 Å away), and lies 1.7 Å off the site, and one O atom has moved 1.6 Å off its site, and two O have formed a bond of 1.41 Å. At a charge of +3, with one unpaired electron and 65% of the atoms' spin on two O, it has 5 O at 1.98 to 2.37 Å, where As had 4 O at 1.69 Å (of which 2 O are now 2.58 to 2.64 Å away), and lies 1.9 Å off the site, and one O atom has moved 1.6 Å off its site, and two O have formed a bond of 1.34 Å. At a charge of +4, it has 8 O at 2.24 to 2.51 Å, where As had 4 O at 1.69 Å, and lies 1.9 Å off the site, and 2 O atoms have moved 1.4 to 1.5 Å off their sites, and two O have formed a bond of 1.43 Å. At a charge of −1 the defect has the trapped hole. 48% of its orbital is on one O, with 20% on one Ho and 19% in all on two more O nearby. The first O's 3 bonds to Ho, of 2.03 to 2.22 Å, lengthen by between 0.05 and 0.11 Å. The O moves 0.30 Å out of the plane of those three.", "Formation energy, not settled: 4.52 eV with the Fermi level in mid-gap (0.45 eV at the valence-band top and −1.55 eV at the conduction-band bottom), under the conditions of growth that favour the defect most, with chemical potentials, counted from the elements at 0 K, of −8.21 eV for Ho and −3.29 eV for As, in equilibrium with O₂ gas at 1000 K and 1 bar and solid Ho₂O₃ from the Materials Project. Under the conditions that favour it least, it costs 3.56 eV more. Where the energy is below zero, the defect would form until it had moved the Fermi level.", "At a charge of −1 the defect can capture an electron from the conduction-band bottom, which frees 3.29 eV. Its luminescence isn't settled, since its levels aren't, so these numbers are only for information. The atoms then move, by 6.3 amu^½ Å in mass-weighted distance, and give 1.25 eV to phonons, so the emission peaks at 2.04 eV. Of that relaxation, 0.34 eV is the correction for the cell's size, mostly for the ions' polarisation beyond it. The motion and its forces are only those within the cell. By the forces that set off that motion, the phonons' mean energy is 53 meV, and so the Huang–Rhys factor is 24. That makes the band 0.61 eV wide at half its height in the cold, and 0.69 eV at 300 K. The two states' parabolas cross 0.83 eV up, which is the classical barrier to capture without light. Any error in HSE06's gap passes into these energies.", "At a charge of +2 at least one starting structure didn't settle, or rearranged the whole cell, and is left out.", "The remaining notes are on the crystal's structure and ground state.", "Only estimates put some other structures of this formula higher, so one may still be lower. They rest partly on a stored DFT result in our DFT code's r²SCAN+rVV10, shifted by a fit to the scale of our DFT code's r²SCAN, and partly on a structure that a learned potential relaxed, and DFT didn't."]}, "run_times": {"this_property": ["Our DFT code, r²SCAN single point (12 atoms, 4×4×4 k-mesh): 6 s on 4 vCPUs (AMD EPYC).", "Our DFT code, HSE06 single point with band energies (12 atoms, 32 k-points, bands at 2 k-points): 26 s on 16 vCPUs (AMD EPYC).", "Our DFT code, r²SCAN single point with band energies (12 atoms, 5×5×5 k-mesh, bands at 4 k-points): 6 s on 4 vCPUs (AMD EPYC).", "Our DFT code, r²SCAN DFPT Γ-point phonons, permittivity and Born charges with their ground state (12 atoms, 4×4×4 k-mesh, 4×4×4 k-mesh for the field's response in a reduced basis, 8×8×8 k-mesh for the sum of the electric susceptibility): 3.0 min on 16 vCPUs (AMD EPYC).", "pydefect, finite-size charge corrections, 37 runs: 2 to 5 s each on 4 vCPUs, summing to 97 s.", "Its runs, timed or not, include those on the perfect crystal, and any on an element, but not those behind its hull of competing phases."]}}